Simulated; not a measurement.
{"what": "the O 1s and Hf 4f XPS lines at a defect", "defect": "interstitial H", "place": "5.6 Å into the amorphous HfO₂ from interface 2, amorphous In₃GaZn₂O₈ over amorphous HfO₂", "stack": "amorphous HfO₂ on amorphous In₃GaZn₂O₈", "series": ["XPS lines: interstitial H in a stack of amorphous HfO₂ on amorphous In₃GaZn₂O₈, by its depth at interface 2, amorphous In₃GaZn₂O₈ over amorphous HfO₂"], "model": "The clean cell has 260 atoms and is 11.0 × 11.0 Å in the plane. It repeats 14 Å of amorphous In₃GaZn₂O₈ and 12 Å of amorphous HfO₂, with no vacuum. The periodic stack has 14 Å of amorphous In₃GaZn₂O₈ and 12 Å of amorphous HfO₂, with two abrupt interfaces and no hydrogen. Both glasses were melted and quenched together, with walls to keep their cations from mixing, on the learned potential NEP89, and then annealed on the learned potential PET-MAD, while a restraint kept the layers from polarising along the normal. This one was chosen from 8 that r²SCAN relaxed, by their energies, gaps, built-in fields and odd coordinations. It was quenched as InGaZnO₄, and In then replaced half of the Ga, evenly in depth and on the sites with more neighbours. r²SCAN aged it by keeping whichever of 812 local disturbances lowered it, and relaxed its atoms and its period at a fixed area. The glass rearranged on that replacement, with atoms moving by up to 2.3 Å, so a site may have other neighbours than in the InGaZnO₄ stack. The disorder of so small a cell leaves a built-in field of about 0.4 V/nm in the amorphous In₃GaZn₂O₈, in r²SCAN. It is one model of many possible local structures.", "method": "XPS binding energies by ΔSCF in VASP 6.6.1, with plane waves to 420 eV and PAW potentials, in the screened hybrid HSE06, the meta-GGA r²SCAN and the GGA PBEsol, each self-consistent. A binding energy is the total energy with one core electron taken from one atom, less the ground state's, with the atoms held. The valence electrons relax about the hole. The hole is spherical and has no spin, and the other core electrons are frozen, so there are no multiplets, spin–orbit splittings, satellites or widths. The structures were relaxed beforehand in our DFT code's HSE06. The runs have the one k-point (¼, ¼, ¼). The electron leaves the cell, and the hole's periodic images are removed by this study's own solution of Komsa and Pasquarello's model, with the layers' calculated optical permittivities. That leaves a lone hole at its nearest interface, with the thick layer on each side going on for ever, and with any layer of under 8.5 Å between them as it is. No layer has free carriers. The defect has the lowest form that a search found near its site, from starts that were built by rule or proposed by learned potentials. It's named as it was built, and its bonds show what it became. Only a few of the added and near atoms have a hole. Most near ones were picked for a bond to an added atom or for the largest change of their potential in our DFT code, so they aren't typical. Each charge has the spin that a search for lower electronic states found in our DFT code, and keeps it with the hole. Of the charges that stayed at the defect, those given are up to three that HSE06 has lowest as the Fermi level crosses the upper half of the gap of amorphous In₃GaZn₂O₈, with the one at its top, and the neutral one of a bare O vacancy. None under −4 was tried, and those over +4 only for some impurities and added protons. The defect's own images are removed by that model too, with static permittivities, and its cell is lined up with the clean stack at the far atoms. The PAW files are Ga_d, H, Hf_sv_GW, In_d, O and Zn. VASP's warning from BRMIX comes once, as a charged cell's run starts from neutral atoms' densities, and is harmless there. Where mixing didn't settle, a run went on by direct minimisation, and any error from FEXCP is that first try's.", "known_errors": "Against measurements, this study's HSE06 values (r²SCAN's at metals) were off on average by 0.32 eV (28.4%) in 55 shifts of atoms at interfaces or defects (with the right sign in 50 of the 51 of 0.3 eV or more), 0.33 eV (12.1%) in 16 shifts between layers (with the right sign in 16 of the 16 of 0.3 eV or more) and 0.42 eV (42% of a typical shift of 1 eV) in 38 lines counted from another element's or from a metal's Fermi level. Our marks are 25% with nine right signs in ten for each of the first two groups, and 0.5 eV for the third. By those, the first misses. Without GeO₂'s values, whose miss led us to change Ge's PAW file, the first group was 0.29 eV (26.6%) off, and the first misses. 49 more measured values have no calculated one. A measured peak's assignment to a bonding is itself often inferred, and some were measured on another shell, as Ga's and Ge's 3d. Of the shifts in the first two groups, O's 12 were 0.50 eV (32.1%) off. As a test of the frozen core, HSE06's shifts between gas molecules were set against all-electron ΔSCF in PySCF: O 1s was, on average over 15 shifts, 0.02 eV (1%) off; Hf 4f was, on average over 3 shifts, 0.29 eV (21%) too large. In r²SCAN, a cell of twice the area moved six shifts in three clean stacks by up to 0.04 eV (4% of a shift of 1 eV), and a 4 × 4 mesh of k-points by up to 0.01. A shift between two layers includes this model's interface dipole. Its error can only be judged from the band offsets, which have the functional's own error too. Over this study's defects the size checks average 0.02, 0.03 and 0.07 eV at charges 0, ±1 and ±2 (about 9, 3 and 6% of the initial-state changes), though far-reaching forms have none. At ±3 and ±4, where few have one, the correction for the defect's images averages 0.4 eV (25%). No higher charge has one, so those are the least sure. ", "conventions": "A shift is positive where the binding energy is higher, and counts from a layer's mean line in the clean stack: O 1s from that of the amorphous In₃GaZn₂O₈ and O 1s and Hf 4f from that of the amorphous HfO₂. A mean line is that of the layer's regular inner atoms, with their mean initial state and the mean screening of up to three of them. A shift's initial-state part is that of the core's Kohn–Sham level in the ground state, and its final-state part is the rest, which comes from how the hole is screened. Where both layers have an element, each atom's shift counts from the layer in which it lies. No shift between the two layers is given, since this model's interface dipole is probably far from a real stack's. Each binding energy is calculated as a difference from the same line in a gas, and put on an absolute scale by the measured O 1s at 539.9 eV in H₂O (as given in Huang, J. Chem. Theory Comput., 20, 7990, 2024). A shift uses no measured value. The valence edge of amorphous In₃GaZn₂O₈ is its bulk's, at the layer's middle in the clean stack, in each functional's own bands, and a crystal's includes spin–orbit coupling. Its distance from this cell's last filled level is our DFT code's, with r²SCAN's for PBEsol. A measurement from the Fermi level is higher by that level's height over the edge. An IAO charge is an atom's charge in our DFT code's intrinsic atomic orbitals, in HSE06, without the hole. Atoms keep their numbers in the clean stack. A depth counts from the plane that divides two layers, which an interface's own atoms can lie on either side of. Interface 1 is amorphous In₃GaZn₂O₈ under amorphous HfO₂. Interface 2 is amorphous In₃GaZn₂O₈ over amorphous HfO₂. Added atoms follow the last. A change is an atom's binding energy with the defect, less its own in the clean stack. Places in Å count from the defect's centre, with z across the layers. A size check is what a cell of twice the area, relaxed again, would add to a line's initial-state part, going by the potential at that atom in our DFT code's HSE06. The values don't include it.", "mean_lines_of_the_clean_stack": [{"line": "O 1s", "layer": "amorphous In₃GaZn₂O₈", "inner_atoms": 45, "of_which_a_hole_counts_in_the_mean": 3, "shift_eV": "the zero", "O 1s binding energy from the valence edge of amorphous In₃GaZn₂O₈, eV": {"HSE06": 527.84, "r²SCAN": 528.68, "PBEsol": 529.04}, "standard_deviation_of_their_initial_state_shifts_in_PBEsol_eV": 0.3, "slope_of_the_layer's_initial_state_shifts_along_z_in_PBEsol_eV_per_nm": -0.44, "part of the line that is screening by the other layers, in the continuum model, eV": 0.0}, {"line": "Hf 4f", "layer": "amorphous HfO₂", "inner_atoms": 20, "of_which_a_hole_counts_in_the_mean": 3, "shift_eV": "the zero", "Hf 4f binding energy on a scale that puts the mean O 1s line of the amorphous HfO₂ at 531 eV, less that of gaseous HfF₄ from the vacuum, eV": {"HSE06": -8.03, "r²SCAN": -7.96, "PBEsol": -8.09}, "standard_deviation_of_their_initial_state_shifts_in_PBEsol_eV": 0.27, "slope_of_the_layer's_initial_state_shifts_along_z_in_PBEsol_eV_per_nm": 0.06, "part of the line that is screening by the other layers, in the continuum model, eV": 0.0}, {"line": "O 1s", "layer": "amorphous HfO₂", "inner_atoms": 43, "of_which_a_hole_counts_in_the_mean": 3, "shift_eV": "the zero", "standard_deviation_of_their_initial_state_shifts_in_PBEsol_eV": 0.28, "slope_of_the_layer's_initial_state_shifts_along_z_in_PBEsol_eV_per_nm": 0.06, "part of the line that is screening by the other layers, in the continuum model, eV": 0.0}], "the_same_atoms_in_the_clean_stack": [{"atom": "O223", "place": "5.6 Å into the amorphous HfO₂ from interface 2", "bonds_angstrom": {"Hf165": 2.109, "Hf158": 2.128, "Hf163": 2.172}, "bond_angles_degrees": [101, 108, 150], "iao_charge": -0.8, "O 1s shift, eV": {"HSE06": -0.42, "r²SCAN": -0.39, "PBEsol": -0.38}, "parts_of_PBEsol's_shift_eV": {"initial_state": -0.25, "final_state": -0.13}}, {"atom": "Hf158", "place": "4.6 Å into the amorphous HfO₂ from interface 2", "bonds_angstrom": {"O226": 2.027, "O194": 2.035, "O258": 2.06, "O223": 2.128, "O100": 2.224, "O241": 2.258, "O219": 2.746}, "iao_charge": 1.59, "Hf 4f shift, eV": {"HSE06": 0.12, "r²SCAN": 0.11, "PBEsol": 0.11}, "parts_of_PBEsol's_shift_eV": {"initial_state": 0.11, "final_state": 0.0}}, {"atom": "O241", "place": "5.7 Å into the amorphous HfO₂ from interface 2", "bonds_angstrom": {"Hf154": 2.122, "Hf160": 2.127, "Hf177": 2.149, "Hf158": 2.258}, "iao_charge": -0.76, "O 1s shift, eV": {"HSE06": 0.27, "r²SCAN": 0.23, "PBEsol": 0.26}, "parts_of_PBEsol's_shift_eV": {"initial_state": 0.17, "final_state": 0.09}}], "with_the_defect": [{"charge": "+1", "net_spin_moment_mu_B": 0, "Fermi levels at which our DFT code's HSE06 has it lowest of the charges that stayed at the defect, in eV over the valence edge of amorphous In₃GaZn₂O₈ where that layer comes nearest, in a gap of 2.26 eV": [0.0, 2.26], "place": "5.6 Å into the amorphous HfO₂ from interface 2", "new_bonds_angstrom": {"Hf158–H261": 2.33, "O223–H261": 0.98}, "atoms_with_a_hole": [{"atom": "O223", "which": "bonded to the added H", "place": "5.7 Å into the amorphous HfO₂ from interface 2", "bonds_angstrom": {"H261": 0.982, "Hf165": 2.216, "Hf163": 2.317}, "bond_angles_degrees": [97, 106, 124], "iao_charge": -0.79, "O 1s shift, eV": {"HSE06": 1.75, "r²SCAN": 1.75, "PBEsol": 1.56}, "parts_of_PBEsol's_shift_eV": {"initial_state": 1.01, "final_state": 0.55}, "change_eV": {"HSE06": 2.17, "r²SCAN": 2.13, "PBEsol": 1.94}, "parts_of_PBEsol's_change_eV": {"initial_state": 1.26, "final_state": 0.68}, "size_check_eV": -0.03}, {"atom": "Hf158", "which": "bonded to the added H", "place": "4.5 Å into the amorphous HfO₂ from interface 2", "bonds_angstrom": {"O194": 2.022, "O258": 2.055, "O100": 2.072, "O226": 2.109, "O241": 2.174, "H261": 2.33, "O219": 2.47}, "iao_charge": 1.6, "Hf 4f shift, eV": {"HSE06": 0.62, "r²SCAN": 0.59, "PBEsol": 0.54}, "parts_of_PBEsol's_shift_eV": {"initial_state": 0.55, "final_state": -0.01}, "change_eV": {"HSE06": 0.5, "r²SCAN": 0.47, "PBEsol": 0.43}, "parts_of_PBEsol's_change_eV": {"initial_state": 0.44, "final_state": -0.01}, "size_check_eV": -0.02}, {"atom": "O241", "which": "3.4 Å from the defect's centre", "place": "5.7 Å into the amorphous HfO₂ from interface 2", "bonds_angstrom": {"Hf154": 2.099, "Hf160": 2.146, "Hf177": 2.171, "Hf158": 2.174}, "iao_charge": -0.75, "O 1s shift, eV": {"HSE06": 0.66, "r²SCAN": 0.6, "PBEsol": 0.59}, "parts_of_PBEsol's_shift_eV": {"initial_state": 0.48, "final_state": 0.11}, "change_eV": {"HSE06": 0.39, "r²SCAN": 0.37, "PBEsol": 0.34}, "parts_of_PBEsol's_change_eV": {"initial_state": 0.31, "final_state": 0.03}, "size_check_eV": -0.07}], "near_atoms_angstrom": {"H261": [0.0, 0.0, 0.0], "O223": [-0.84, 0.51, -0.06], "O226": [0.7, -1.47, 0.66], "Hf158": [-1.36, -1.51, 1.15], "O232": [-0.61, -1.28, -1.98], "Hf165": [0.1, 2.48, -0.49], "O138": [0.77, 2.21, 1.42], "O254": [2.74, 0.26, 0.05], "O258": [-1.06, -0.25, 2.74], "Hf163": [-2.44, 0.21, -1.71], "O187": [0.69, 1.76, -2.38], "Hf160": [0.97, -2.73, -0.97], "O194": [-2.66, -1.5, -0.4], "Hf172": [0.54, -0.11, -3.2], "Hf156": [2.63, -1.29, 1.58], "O127": [-1.77, 2.4, -1.55], "O241": [-0.9, -3.26, -0.06]}, "PBEsol's initial-state changes of the near atoms' lines, with no hole, eV": {"O223 1s": 1.26, "O226 1s": 0.34, "Hf158 4f": 0.44, "O232 1s": 0.16, "Hf165 4f": 0.16, "O138 1s": 0.16, "O254 1s": 0.16, "O258 1s": 0.19, "Hf163 4f": 0.27, "O187 1s": 0.13, "Hf160 4f": 0.22, "O194 1s": 0.21, "Hf172 4f": 0.16, "Hf156 4f": 0.25, "O127 1s": 0.14, "O241 1s": 0.31}}], "agreement_of_the_functionals_on_the_changes": {"margin": 0.1, "all methods": {"on_each_atom's_sign": {"agree": 3, "disagree": 0}, "on_each_pair's_order": {"agree": 2, "disagree": 0, "too_close_to_tell": 1}}, "r²SCAN against HSE06": {"on_each_atom's_sign": {"agree": 3, "disagree": 0}, "on_each_pair's_order": {"agree": 2, "disagree": 0, "too_close_to_tell": 1}, "mean_difference": -0.03, "mean_absolute_difference_as_percent_of_the_mean_size": 2.9, "mean_absolute_difference_in_changes_between_atoms_as_percent_of_their_mean_size": 1.1}, "PBEsol against HSE06": {"on_each_atom's_sign": {"agree": 3, "disagree": 0}, "on_each_pair's_order": {"agree": 2, "disagree": 0, "too_close_to_tell": 1}, "mean_difference": -0.117, "mean_absolute_difference_as_percent_of_the_mean_size": 11.4, "mean_absolute_difference_in_changes_between_atoms_as_percent_of_their_mean_size": 10.1}}, "median minutes for one hole on 32 CPUs, with each functional starting from the last one's orbitals": {"PBEsol": 13.7, "r²SCAN": 8.9, "HSE06": 111.7}, "run_times": ["single points of the ground state in VASP, in PBEsol, then r²SCAN, then HSE06, 2 runs (260 to 261 atoms): 8,757 to 9,295 s each on 32 vCPUs (AMD EPYC).", "single points with a core hole in VASP, in PBEsol, then r²SCAN, then HSE06, 15 runs (260 to 261 atoms): 4,698 to 14,204 s each on 32 vCPUs (AMD EPYC, Intel Xeon)."]}